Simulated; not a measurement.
{"formula": "Pd2Te3", "space_group": "Cmcm", "property": "relaxed structure and formation energy", "method": {"name": "r²SCAN+rVV10", "program": "dft", "known_error": "On layered crystals in our tests, it missed measured formation enthalpies by 0.08 eV per atom and volumes by 1.9% on average. Its competing phases and elements may have used any of our builds. Put on one zero, their energies agreed within 0.13 meV per atom in nine of ten, but about one magnetic run in fifty ended in another state."}, "notes": ["A learned potential took the relaxation's first steps, and DFT finished it. No distortion of lower symmetry was looked for, except any that an order of spins or orbitals brings, so the crystal may be unstable against one.", "The values with spin–orbit coupling rest on a further run, with no atom moved. All the others leave it out.", "The hull is built from a list of measured and predicted phases of these elements, in the same method. Most of those were relaxed by a learned potential and then loosely by DFT, which in a few left the potential's cell as it was.", "In our tests the cohesive energies of 22 transition metals missed by 0.4 eV per atom on average, and a compound carries its elements' errors in proportion.", "A label such as Te1 counts that element's sites, in the structure's order.", "The formation energy is relative to fcc Pd (ferromagnetic in r²SCAN+rVV10, unlike the real metal; the moments lower that metal by about 10 meV per Pd atom) and trigonal Te.", "Without spin–orbit coupling, a narrow gap in r²SCAN+rVV10 of a compound of Sb, Te, Hg or Tl can be too wide as well as too narrow."], "caution": "Some of these results are doubtful; see the notes after them.", "values": {"formation_energy_eV_per_atom": -0.27, "energy_above_hull_meV_per_atom": 89, "cohesive_energy_eV_per_atom": 3.55, "band_gap_eV": 0.34, "gap_is_direct": false, "least_direct_gap_eV": 0.55, "density_g_per_cm3": 7.07, "volume_Å3_per_atom": 27.98, "magnetic_order": "none", "formation_energy_with_spin_orbit_eV_per_atom": -0.261, "band_gap_with_spin_orbit_eV": 0.32, "least_direct_gap_with_spin_orbit_eV": 0.54, "dimensions_of_bonding": 2, "is_polar": false, "nearest_neighbours_Å": {"Pd–Te": 2.61}, "neighbours": {"Pd": "4 Te (2 at 2.61 and 2 at 2.67 Å) and 4 Pd (2 at 2.98 and 2 at 3.33 Å)", "Te1": "4 Pd at 2.67 Å", "Te2": "2 Pd at 2.61 Å and 1 Te at 2.76 Å"}, "lowest_mixture_of_other_formulas": [{"formula": "PdTe2", "space_group": "P-3m1", "share_of_atoms": 0.75, "formation_energy_eV_per_atom": -0.349, "structure_is_from": "the Materials Project"}, {"formula": "Pd3Te2", "space_group": "R32", "share_of_atoms": 0.25, "formation_energy_eV_per_atom": -0.389, "structure_is_from": "OQMD"}], "energy_above_that_mixture_meV_per_atom": 89}, "structure": {"cell": {"a": 6.662, "b": 14.111, "c": 5.953}, "sites": [["Pd", "8d", 0.25, 0.25, 0], ["Te", "4c", 0, 0.1466, 0.25], ["Te", "8g", 0.207, 0.4009, 0.25]], "relaxed_in": "r²SCAN+rVV10", "before_relaxation": {"source": "a calculated one from the Open Quantum Materials Database", "space_group": "Cmcm", "cell": {"a": 6.594, "b": 13.968, "c": 6.085}, "sites": [["Pd", "8d", 0.25, 0.25, 0], ["Te", "4c", 0, 0.1442, 0.25], ["Te", "8g", 0.211, 0.4026, 0.25]]}}, "notes_on_the_results": {"notes": ["With a gap as narrow as this crystal's, r²SCAN+rVV10 can put the wrong valley lowest, as it does in Ge.", "Through its 4 Te, Pd shares edges with 2 Pd, and corners with 4 Pd (Pd–Te–Pd 77 to 114°).", "The strongest bonds, judged by their lengths, form layers, and the shortest contact between those is Te–Te at 3.98 Å.", "Another structure of this formula, one from OQMD in space group P-3m1, lies 77 meV per atom below the crystal. That structure has a formation energy of −0.347 eV per atom and 23.2 Å³ per atom, and is listed with 10 atoms in its primitive cell. On its own mesh of k-points, that structure's gap is zero in r²SCAN+rVV10.", "No moments survive from a start with parallel spins.", "The band gap is indirect, from a point near k = (0, 0, 0.45) to the zone-boundary point k = (0, 1, 0). The least direct gap lies at the zone-boundary point k = (0, 1, 0). Here k is in the reciprocal axes of the conventional cell."]}, "run_times": {"relaxation_and_ground_state": ["The learned potential PET-MAD, first guess at the structure, which DFT may not use (10 atoms): 6 s on 4 vCPUs (AMD EPYC).", "r²SCAN+rVV10 single point, 5 runs (10 atoms): from 11 s (36 k-points, spin-polarised) to 20 s (192 k-points) on 4 vCPUs (Intel Xeon), summing to 69 s.", "r²SCAN+rVV10 relaxation, 2 runs (10 atoms): 7 s (160 k-points, 2 steps) and 11 s (80 k-points, 7 steps) on 16 vCPUs (Intel Xeon).", "r²SCAN+rVV10 single point with band energies (10 atoms, 96 k-points, bands at 97 k-points): 10 s on 16 vCPUs (Intel Xeon).", "r²SCAN+rVV10 single point with band energies, 2 runs (10 atoms, 96 k-points): 18 s (bands at 7 k-points) and 22 s (bands at 25 k-points) on 4 vCPUs (Intel Xeon).", "r²SCAN+rVV10+SOC single point with band energies (10 atoms, 48 k-points, bands at 13 k-points): 17 s on 16 vCPUs (Intel Xeon).", "Together these used 20 vCPU-minutes."]}}